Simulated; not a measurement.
{"formula": "Tb3Si2O6Cl5", "space_group": "C2/m", "property": "large polarons", "method": {"name": "r²SCAN, by Fröhlich's model and Feynman's solution of it, from the band masses, the Born charges and the vibrations at Γ", "program": "our DFT code", "known_error": "In our tests on six simple semiconductors and halides, the electrons' coupling lay within 20% of the value that follows from measurements in five (listed by Devreese, arXiv:cond-mat/0004497) and was half of it in CuCl (whose measured phonon we took from memory), and holes, edges of d or f bands and compounds of Pb, Bi or Po weren't tested; none of those tests used our PAW files with 4f in the core."}, "notes": ["With 4f held in the core, the band edges are those of the other electrons, and the real crystal may have a 4f level between them.", "Masses are in electron masses, at the polar phonons' energy from each band edge, and α is the Fröhlich coupling. The model leaves out short-range forces, which can trap a carrier whatever its α.", "Here k is in the reciprocal vectors of the cell that is given.", "The remaining notes are on the crystal's structure and ground state.", "Tb is calculated as trivalent, with its 4f electrons held in the core, so their moment and levels are left out. Its PAW file is pslibrary's, regenerated with an added f projector that was set by agreement with VASP.", "Tb's filled 4f level can really lie above the anions' bands, and narrow the gap greatly.", "The gap in r²SCAN is usually too narrow, unless a real 4f level lies inside it."], "caution": "Some of these results are doubtful; see the notes after them.", "structure": {"cell": {"a": 10.576, "b": 10.418, "c": 11.677, "beta": 103.21}, "sites": [["Tb", "4e", 0.25, 0.25, 0], ["Tb", "8j", 0.1669, 0.2486, 0.6694], ["Si", "8j", 0.0363, 0.1453, 0.144], ["O", "4g", 0, 0.142, 0], ["O", "4i", 0.0479, 0, 0.1935], ["O", "8j", 0.0872, 0.2187, 0.8281], ["O", "8j", 0.1744, 0.2177, 0.1718], ["Cl", "4i", 0.2233, 0, 0.6658], ["Cl", "4i", 0.3133, 0, 0.0029], ["Cl", "4i", 0.3779, 0, 0.3581], ["Cl", "8j", 0.1055, 0.2189, 0.4201]], "relaxed_in": "r²SCAN", "starting_structure": "a calculated one from the Materials Project"}, "values": {"electron_frohlich_coupling": null, "electron_polaron_binding_meV": null, "electron_polaron_mass_m_e": null, "hole_frohlich_coupling": null, "hole_polaron_binding_meV": null, "hole_polaron_mass_m_e": null, "mean_longitudinal_polar_phonon_meV": null}, "ground_state": {"method": "r²SCAN", "program": "our DFT code", "energy_above_hull_meV_per_atom": 0, "magnetic_order_without_4f_moments": "none"}, "notes_on_the_results": {"notes": ["A vibration at Γ is imaginary, at 111i cm⁻¹, so the crystal would distort. That vibration's kinetic energy is 50% Tb and 47% O.", "ε∞ is 3.03. What follows is for the undistorted crystal, and leaves out any vibration that stays imaginary with the long wave's own field. By the others, 1/ε∞ − 1/ε₀, as a mean over directions, is 0.220. The longitudinal polar modes that screen most lie between 13 and 124 meV. One mean stands for them only roughly. Of all this, only ε∞ counts as a value.", "Electrons, at the zone-boundary point k = (1, 0, −0.5): the conductivity mass is 1.3, and α uses ⟨√m⟩² = 2.4. Summed over the polar modes, α is 6.82, and with a mean phonon of 39 meV the length √(ħ/2mω) is 6.4 Å. The polaron is bound by 308 meV, and its mass is 67. With the band's anisotropy, the coupling is taken to add to the polaron's mass as α = 8.69 would in a round band. By direction and band, the masses run from about 0.65 to 25 or more, so one mass stands for them only roughly. The polaron's binding and mass are unsure, since so strongly coupled a carrier may well trap itself and hop, which a large polaron's model doesn't describe. None of these numbers for the electrons counts as a value, since the crystal would distort, and since in r²SCAN another valley at a point near k = (0, 0, 0.5), or a flat stretch of the band, lies within 0.05 eV of their edge, and the model leaves that out.", "Holes, at Γ: the conductivity mass is 4.1, and α uses ⟨√m⟩² = 4.6. Summed over the polar modes, α is 9.44, and with a mean phonon of 39 meV the length √(ħ/2mω) is 4.6 Å. The polaron is bound by 481 meV, and its mass is 750. With the band's anisotropy, the coupling is taken to add to the polaron's mass as α = 11.03 would in a round band. By direction and band, the masses run from about 2.7 to 12 or more, so one mass stands for them only roughly. The polaron's binding and mass are unsure, since so strongly coupled a carrier may well trap itself and hop, which a large polaron's model doesn't describe. None of these numbers for the holes counts as a value, since the crystal would distort."]}, "run_times": {"this_property": ["Our DFT code, r²SCAN DFPT Γ-point phonons, permittivity and Born charges with their ground state (32 atoms, 18 k-points, 4×4×4 k-mesh for the field's response in a reduced basis): 28 min on 16 vCPUs (Intel Xeon).", "Our DFT code, r²SCAN single point with band energies, 4 runs (32 atoms, 18 k-points): from 8 s (bands at 20 k-points) to 51 s (bands at 105 k-points) on 16 vCPUs, summing to 1.9 min.", "Our DFT code, r²SCAN single point with band energies (32 atoms, 18 k-points, bands at 1 k-point): 21 s on 4 vCPUs (Intel Xeon).", "Together these used 8.0 vCPU-hours."]}}